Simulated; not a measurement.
{"formula": "TmIn3", "space_group": "Pm-3m", "property": "relaxed structure and ground state", "method": {"name": "revPBE+D3", "program": "our DFT code", "in_general": "The crystal is relaxed with density functional theory in our DFT code, a plane-wave PAW code, using revPBE+D3, with spin. That is revPBE, a GGA functional, with the D3(BJ) correction for dispersion forces. DFT starts from a learned potential's guess (PET-MAD or PET-OMat) where that lies near the starting structure, and from the starting structure too where the guess goes far. A few collinear magnetic orders are tried wherever a moment survives, and the relaxation keeps the starting symmetry unless such an order lowers it. All this is at 0 K, for perfectly ordered crystals, without zero-point energy, spin–orbit coupling or a Hubbard U.", "caveats": ["Holding 4f in the core can leave false steps in formation energy against La and Lu, which keep it in the valence. We haven't measured them in revPBE+D3. A frozen 4f shell overstates the lanthanides' contraction. In our r²SCAN tests against measured cells, insulators' volumes were typically 2% too large with Pr or Nd and 1 to 2% too small with Dy to Tm, against 0.5% too large with Y, La or Lu.", "Our PAW files hold the 4f electrons of Tm in the core, as those of a trivalent ion, so its 4f moments and levels are left out unless a method treats that shell by name."]}, "notes": ["Tm is calculated as trivalent, with its 4f electrons held in the core, so their moment and levels are left out. Its PAW file is pslibrary's, regenerated by Quantum ESPRESSO 7.5's atomic code with an added f projector that was set by agreement with VASP.", "Holding 4f in the core can leave false steps in formation energy against La and Lu, which keep it in the valence. We haven't measured them in revPBE+D3. A frozen 4f shell overstates the lanthanides' contraction. In our r²SCAN tests against measured cells, insulators' volumes were typically 2% too large with Pr or Nd and 1 to 2% too small with Dy to Tm, against 0.5% too large with Y, La or Lu."], "values": {"volume_Å3_per_atom": 23.39, "density_g_per_cm3": 9.11, "formation_energy_eV_per_atom": -0.427, "band_gap_eV": 0.0, "magnetic_order_without_4f_moments": "none"}, "structure": {"cell": {"a": 4.539}, "sites": [["Tm", "1a", 0, 0, 0], ["In", "3c", 0, 0.5, 0.5]], "relaxed_in": "revPBE+D3", "starting_structure": "a measured one from the Crystallography Open Database", "before_relaxation": {"space_group": "Pm-3m", "cell": {"a": 4.549}, "sites": [["Tm", "1a", 0, 0, 0], ["In", "3c", 0, 0.5, 0.5]]}}, "measured": ["Measured at an unlisted temperature: a = 4.549 Å (Yatsenko et al., Journal of the Less-Common Metals 90, 95, 1983; COD 1539395). The relaxed volume is 0.7% smaller."], "notes_on_the_results": {"notes": ["Relaxed TmIn₃: space group Pm-3m, 4 atoms in the primitive cell, 23.39 Å³ per atom, 9.11 g/cm³", "Neighbours: Tm has 12 In at 3.21 Å [cuboctahedron]. In has 4 Tm at 3.21 Å and 8 In at 3.21 Å [cuboctahedron].", "Formation energy: −0.427 eV per atom, from hcp Tm (space group P6_3/mmc) and fcc In (space group Fm-3m, not its usual form).", "Magnetism: no moments. No lower state came from starting with parallel or opposed spins. Tm's 4f moment is left out, since its 4f electrons are held in the core.", "Band gap (revPBE+D3): none, so it is a metal. The density of states at the Fermi level, averaged over about 0.1 eV, is 0.49 per eV per atom."]}, "run_times": {"this_calculation": ["Our DFT code, revPBE+D3 single point, 8 runs: from 2 s (4 atoms, 500 k-points, light settings) to 12 s (8 atoms, 250 k-points, spin-polarised, light settings) on 4 vCPUs (Intel Xeon), summing to 47 s.", "Our DFT code, revPBE+D3 relaxation, 2 runs (4 atoms): 14 s (500 k-points, 7 steps) and 20 s (2,916 k-points, 4 steps) on 4 vCPUs (Intel Xeon).", "Our DFT code, revPBE+D3 single point with band energies (4 atoms, 500 k-points, bands at 91 k-points): 4 s on 4 vCPUs (Intel Xeon).", "s-dftd3, D3 dispersion energies at several volumes (4 atoms): 2 s on 4 vCPUs (AMD EPYC).", "Together these used 5.8 vCPU-minutes."]}}